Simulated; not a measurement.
{"formula": "Cu3SbSe3", "space_group": "Pnma", "property": "relaxed structure and ground state", "method": {"name": "r²SCAN", "program": "dft", "spin_orbit_shift_from": {"band gap": "r²SCAN+SOC", "formation energy": "r²SCAN+SOC"}, "in_general": "The crystal is relaxed with density functional theory in a plane-wave PAW code, using r²SCAN, a meta-GGA functional, with spin. DFT starts from a learned potential's guess (PET-MAD or PET-OMat) where that lies near the starting structure, and from the starting structure too where the guess goes far. A few collinear magnetic orders are tried wherever a moment survives, and the relaxation keeps the starting symmetry unless such an order lowers it. All this is at 0 K, for perfectly ordered crystals, without zero-point energy, spin–orbit coupling, a Hubbard U or long-range dispersion forces."}, "values": {"volume_Å3_per_atom": 20.73, "density_g_per_cm3": 6.28, "formation_energy_eV_per_atom": -0.18, "cohesive_energy_eV_per_atom": 3.3, "band_gap_eV": 0.73, "least_direct_gap_eV": 0.89, "formation_energy_with_spin_orbit_eV_per_atom": -0.177, "band_gap_with_spin_orbit_eV": 0.7, "magnetic_order": "none"}, "structure": {"cell": {"a": 8.017, "b": 10.604, "c": 6.829}, "sites": [["Cu", "4c", 0.209, 0.25, 0.0532], ["Cu", "8d", 0.1034, 0.0508, 0.2269], ["Sb", "4c", 0.2472, 0.25, 0.6165], ["Se", "4c", 0.0089, 0.25, 0.3555], ["Se", "8d", 0.1576, 0.0598, 0.8449]], "relaxed_in": "r²SCAN", "starting_structure": "a measured one from the Crystallography Open Database", "before_relaxation": {"space_group": "Pnma", "cell": {"a": 7.986, "b": 10.614, "c": 6.837}, "sites": [["Cu", "4c", 0.1912, 0.25, 0.0691], ["Cu", "8d", 0.0913, 0.0427, 0.2554], ["Sb", "4c", 0.2511, 0.25, 0.6115], ["Se", "4c", 0.006, 0.25, 0.3643], ["Se", "8d", 0.1611, 0.0658, 0.8447]]}}, "measured": ["Measured at an unlisted temperature: a = 7.986 Å, b = 10.614 Å and c = 6.837 Å (Pfitzner, Zeitschrift für anorganische und allgemeine Chemie 621, 685, 1995; COD 1536567). The relaxed volume is 0.2% larger. In the measured cell, the relaxed fractional coordinates put every atom within 0.24 Å of its measured place. One Sb atom's nearest Cu in the measured crystal lies at 3.16 Å, and in the relaxed one those two lie 3.00 Å apart. One Cu atom's 2 nearest Cu in the measured crystal lie at a mean of 2.66 Å, and in the relaxed one the same atoms lie at a mean of 2.57 Å. Either the calculation or the measurement may be at fault, since published coordinates are often much less sure than the cell."], "notes_on_the_results": {"notes": ["Relaxed Cu₃SbSe₃: space group Pnma, 28 atoms in the primitive cell, 20.73 Å³ per atom, 6.28 g/cm³", "Neighbours: Cu1 has 4 Se (1 at 2.48, 2 at 2.50 and 1 at 2.61 Å), 2 Cu at 2.57 Å and 1 Sb at 3.00 Å [CuSe₄ tetrahedron]. Cu2 has 4 Se at 2.39 to 2.65 Å and 1 Cu at 2.57 Å [CuSe₄, with angles of 88 to 124°]. Sb has 3 Se (1 at 2.61 and 2 at 2.65 Å) and 1 Cu at 3.00 Å [SbSe₃, with angles of 99 and 102°]. Se1 has 4 Cu (2 at 2.41, 1 at 2.48 and 1 at 2.61 Å) and 1 Sb at 2.61 Å. Se2 has 4 Cu at 2.39 to 2.65 Å and 1 Sb at 2.65 Å.", "DFT ends in this structure both from the starting structure and from a learned potential's guess.", "Formation energy: −0.180 eV per atom, from fcc Cu (space group Fm-3m), rhombohedral Sb (space group R-3m) and trigonal Se (space group P3_121).", "Magnetism: no moments survive from a start with parallel spins.", "Band gap (r²SCAN): 0.73 eV, indirect, from Γ to the zone-boundary point k = (0, 0.5, 0.5). The least direct gap is 0.89 eV, at a point near k = (0.16, 0, 0). Here k is in the reciprocal axes of the conventional cell.", "Band gap in r²SCAN, with spin–orbit coupling: 0.70 eV, against 0.73 eV without it. With it the least direct gap is 0.86 eV.", "In r²SCAN the coupling raises the formation energy by 0.003 eV per atom, to −0.177."]}, "run_times": {"this_calculation": ["The learned potential PET-MAD, first guess at the structure, which DFT may not use (28 atoms): 16 s on 4 vCPUs (AMD EPYC).", "r²SCAN single point, 5 runs (28 atoms): from 18 s (72 k-points) to 30 s (96 k-points) on 16 vCPUs (AMD EPYC), summing to 1.9 min.", "r²SCAN single point (28 atoms, 24 k-points): 30 s on 4 vCPUs (AMD EPYC).", "r²SCAN relaxation, 2 runs (28 atoms): 32 s (36 k-points, 7 steps) and 36 s (24 k-points, 9 steps) on 16 vCPUs (AMD EPYC).", "r²SCAN single point with band energies, 5 runs (28 atoms, 54 k-points): from 16 s (bands at 7 k-points) to 56 s (bands at 73 k-points) on 16 vCPUs (AMD EPYC), summing to 2.4 min.", "r²SCAN+SOC single point with band energies (28 atoms, 24 k-points, bands at 16 k-points): 80 s on 16 vCPUs (AMD EPYC).", "Together these used 1.9 vCPU-hours."]}}